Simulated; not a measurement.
{"formula": "Li2CrO4·2H2O", "space_group": "P2_12_12_1", "property": "Bader charges", "method": {"name": "r²SCAN, with Bader's analysis of the density", "program": "our DFT code", "known_error": "In our tests on over 100 crystals, our DFT code's and VASP's mean charges of an element differed by 0.01 e in the median, and by about 0.3 e at most, in perchlorates, where our DFT code's match a calculation with all the electrons."}, "notes": ["Sites are numbered by element in the order of the structure's list, and are given only where an element's atoms differ by 0.05 e or more.", "A Bader charge is not an oxidation state: in a salt it's usually smaller, and in an alloy it also counts how the atoms share the space.", "Our own script averages the atoms' charges, and gives any maximum of the density on a bond between two like atoms of a non-metal or metalloid to those atoms.", "The remaining notes are on the crystal's structure and ground state.", "In a chromate or an alkali metal's vanadate, the gap in r²SCAN can be too wide, as four were by 15 to 23% in our tests."], "values": {"mean_charges_e": {"Li": 0.91, "Cr": 2.2, "O": -1.08, "H": 0.62}, "charges_of_unlike_sites_e": {"O1": -1.01, "O2": -1.0, "O3": -1.28, "O4": -1.27, "O5": -1.03, "O6": -0.91}, "mean_basin_volumes_Å3": {"Li": 3.1, "Cr": 7.1, "O": 17.4, "H": 1.9}}, "structure": {"cell": {"a": 5.47, "b": 7.704, "c": 11.875}, "sites": [["Li", "4a", 0.0821, 0.2048, 0.0006], ["Li", "4a", 0.1783, 0.1359, 0.3724], ["Cr", "4a", 0.1759, 0.1175, 0.6343], ["O", "4a", 0.1189, 0.6608, 0.8524], ["O", "4a", 0.1668, 0.7004, 0.1396], ["O", "4a", 0.196, 0.6666, 0.3872], ["O", "4a", 0.2009, 0.6426, 0.6112], ["O", "4a", 0.2246, 0.0156, 0.5144], ["O", "4a", 0.2408, 0.0043, 0.2381], ["H", "4a", 0.161, 0.7028, 0.3107], ["H", "4a", 0.1765, 0.6745, 0.6897], ["H", "4a", 0.2369, 0.5182, 0.6145], ["H", "4a", 0.2423, 0.5443, 0.3786]], "relaxed_in": "r²SCAN", "starting_structure": "a calculated one from the Materials Project"}, "ground_state": {"method": "r²SCAN", "program": "our DFT code", "energy_above_hull_meV_per_atom": 2, "magnetic_order": "none"}, "run_times": {"this_property": ["Our DFT code, r²SCAN single point with Bader charges (52 atoms, 80 k-points): 29 s on 16 vCPUs (AMD EPYC)."]}}